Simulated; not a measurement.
{"series": "IrH(PF3)4* → Ir(PF3)4* + H*, on the clean faces of conductors", "what_changes": "the face", "about": "These values are gathered from the members' own records, and the series may have further members that aren't given here. A pair of members is compared in the methods that have both. The methods disagree on it if two put it in opposite orders, each by more than any stated margin, and it's otherwise too close to tell if one is within that margin. Signs are counted likewise. A percentage is null where the mean size is within the margin. Agreement between methods doesn't show that they're right.", "quantities": [{"quantity": "the reaction's energy, in eV", "methods_and_checks": ["Plane-wave PAW DFT. rev-vdW-DF2 made the structures and vibrations, from starts that learned potentials proposed, and r²SCAN+rVV10, optB88-vdW and RPBE are single points on those structures. optB88-vdW is close kin to rev-vdW-DF2, so their agreement shows little, and RPBE has no dispersion, so it binds large fragments too weakly. A star marks what is adsorbed. Each fragment is alone in its cell on a clean face, where a film that grows is crowded and rough. Energies are electronic, with no zero-point energy unless they say so. Against 9 binding energies of H, O and small molecules on Ru, Rh and Ir, derived from measurements, the mean absolute error was 0.33 eV (29% of the mean size) in rev-vdW-DF2, 0.49 (43%) in r²SCAN+rVV10, 0.33 (29%) in optB88-vdW and 0.29 (25%) in RPBE. In rev-vdW-DF2, all of them were too strong. RPBE's error is mostly that of NH₃ and two alkanes, which it binds too weakly or not at all. In rev-vdW-DF2, 7 differences between them of over 0.2 eV (0.61 on average) were 25% off, and 100% had the right sign. So rev-vdW-DF2 missed our pass mark (0.2 eV and 25%, with differences under 50% off and 85% right in sign). Trends between faces are barely tested. No measured case had a halogen, a precursor or a large ligand, or was on Mo or a compound. In all 26 whole reactions that were checked against tabulated enthalpies (of metal halides, carbonyls and RuO₄), all four methods put the way from the gaseous precursor to the film too far uphill, by a mean 1.6 to 1.9 eV a molecule (47% to 57% of the mean size). Their spread doesn't show this error, and how it's shared among the steps is unknown."], "members": [{"member": "Ir(111)", "note": "IrH(PF3)4* is taken as it lands from the gas, with no full bond from its Ir to the slab. A form with one may be much lower, and may be the one in which it lands on another face.", "rev-vdW-DF2": -1.1, "r²SCAN+rVV10": -1.9, "optB88-vdW": -0.82, "RPBE": 0.64}, {"member": "IrAl(110)", "note": "IrH(PF3)4* is taken as it lands from the gas, with no full bond from its Ir to the slab. A form with one may be much lower, and may be the one in which it lands on another face.", "rev-vdW-DF2": -1.2, "r²SCAN+rVV10": -1.56, "optB88-vdW": -0.99, "RPBE": 0.2}, {"member": "IrSi(011)", "rev-vdW-DF2": -0.49, "r²SCAN+rVV10": -0.73, "optB88-vdW": -0.31, "RPBE": 0.19}], "agreement": {"margin": 0.05, "all methods but RPBE": {"on_each_member's_sign": {"agree": 3, "disagree": 0}, "on_each_pair's_order": {"agree": 2, "disagree": 1}}, "all methods": {"on_each_member's_sign": {"agree": 0, "disagree": 3}, "on_each_pair's_order": {"agree": 0, "disagree": 2, "too_close_to_tell": 1}}, "r²SCAN+rVV10 against rev-vdW-DF2": {"on_each_member's_sign": {"agree": 3, "disagree": 0}, "on_each_pair's_order": {"agree": 2, "disagree": 1}, "mean_difference": -0.467, "mean_absolute_difference_as_percent_of_the_mean_size": 50.2, "mean_absolute_difference_in_changes_between_members_as_percent_of_their_mean_size": 78.9}, "optB88-vdW against rev-vdW-DF2": {"on_each_member's_sign": {"agree": 3, "disagree": 0}, "on_each_pair's_order": {"agree": 3, "disagree": 0}, "mean_difference": 0.223, "mean_absolute_difference_as_percent_of_the_mean_size": 24.0, "mean_absolute_difference_in_changes_between_members_as_percent_of_their_mean_size": 14.1}, "RPBE against rev-vdW-DF2": {"on_each_member's_sign": {"agree": 0, "disagree": 3}, "on_each_pair's_order": {"agree": 1, "disagree": 1, "too_close_to_tell": 1}, "mean_difference": 1.27, "mean_absolute_difference_as_percent_of_the_mean_size": 136.9, "mean_absolute_difference_in_changes_between_members_as_percent_of_their_mean_size": 149.3}}}, {"quantity": "the barrier, as the rise from the reactants to the highest of them, the top and the products, in eV", "methods_and_checks": ["Plane-wave PAW DFT. rev-vdW-DF2 made the structures and vibrations, from starts that learned potentials proposed, and r²SCAN+rVV10, optB88-vdW and RPBE are single points on those structures. optB88-vdW is close kin to rev-vdW-DF2, so their agreement shows little, and RPBE has no dispersion, so it binds large fragments too weakly. A star marks what is adsorbed. Each fragment is alone in its cell on a clean face, where a film that grows is crowded and rough. Energies are electronic, with no zero-point energy unless they say so. Against 15 barriers of small molecules on Ru, Rh, Ir and NiAl, derived from measurements (three are those of functionals that match molecular beams, one of them RPBE), the mean absolute error was 0.41 eV (46% of the mean size) in rev-vdW-DF2, 0.50 (55%) in r²SCAN+rVV10, 0.35 (39%) in optB88-vdW and 0.16 (18%) in RPBE. On average rev-vdW-DF2 put the 7 from the gas 0.56 eV (77%) too low, the 5 splittings on the surface 0.29 eV (31%) too low and the 3 recombinations 0.28 eV (22%) too high. In rev-vdW-DF2, 29 differences between them of over 0.2 eV (0.87 on average) were 58% off, and 86% had the right sign. So rev-vdW-DF2 missed our pass mark (0.2 eV and 25%, with differences under 50% off and 85% right in sign). RPBE met it. Trends between faces are barely tested. No measured case had a halogen, a precursor or a large ligand, or was on Mo or a silicide. In all 26 whole reactions that were checked against tabulated enthalpies (of metal halides, carbonyls and RuO₄), all four methods put the way from the gaseous precursor to the film too far uphill, by a mean 1.6 to 1.9 eV a molecule (47% to 57% of the mean size). Their spread doesn't show this error, and how it's shared among the steps is unknown."], "members": [{"member": "Ir(111)", "note": "On the lowest proposed path DFT found no saddle, and its start relaxed straight to the products. Further bonds part past its top. IrH(PF3)4* is taken as it lands from the gas, with no full bond from its Ir to the slab. A form with one may be much lower, and may be the one in which it lands on another face.", "r²SCAN+rVV10": 0.0, "optB88-vdW": 0.16, "RPBE": 0.97}, {"member": "IrAl(110)", "note": "On the lowest proposed path DFT found no saddle, and its start relaxed straight to the products. Further bonds part past its top. IrH(PF3)4* is taken as it lands from the gas, with no full bond from its Ir to the slab. A form with one may be much lower, and may be the one in which it lands on another face. ", "r²SCAN+rVV10": 0.58, "optB88-vdW": 0.71, "RPBE": 1.12}, {"member": "IrSi(011)", "rev-vdW-DF2": 0.25, "r²SCAN+rVV10": 0.21, "optB88-vdW": 0.31, "RPBE": 0.53}]}]}